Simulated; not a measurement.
{"formula": "TiVO4", "space_group": "P2_1/c", "property": "relaxed structure and formation energy", "method": {"name": "r²SCAN+U (U = 1.4 eV on Ti and 1 eV on V)", "program": "dft", "known_error": "On oxides and halides with a U in our tests, it missed measured formation enthalpies by 0.03 eV per atom and volumes by 1% on average. Its competing phases and elements may have used any of our builds. Put on one zero, their energies agreed within 0.13 meV per atom in nine of ten, but about one magnetic run in fifty ended in another state."}, "notes": ["A learned potential took the relaxation's first steps, and DFT finished it. No distortion of lower symmetry was looked for, except any that an order of spins or orbitals brings, so the crystal may be unstable against one.", "The hull is built from a list of measured and predicted phases of these elements, in the same method. Most of those were relaxed by a learned potential and then loosely by DFT, which in a few left the potential's cell as it was.", "The energies of the metals with a U, and of O₂, F₂ and Cl₂, each have a shift that is fitted to measured formation enthalpies.", "A label such as O1 counts that element's sites, in the structure's order.", "The formation energy is relative to Ti's fitted energy, V's fitted energy and O₂'s fitted energy.", "A real form can lie above another if it is made at high pressure or temperature. DFT can also misrank two forms, as r²SCAN puts rutile above anatase, and hcp Co above bcc.", "In our tests on six oxides and oxyhalides of Ti or V with one d electron, the gap in r²SCAN with a U was 0.1 to 0.7 eV too narrow in three, but about 0.8 too wide in the three whose measured gaps are only 0.1 to 0.2 eV.", "r²SCAN+U can choose the wrong magnetic order, or give one to a crystal that really has none.", "A U can give moments to a compound with one d electron that really has none, as it does the metal SrVO₃, and VO₂, whose ions really pair."], "caution": "Some of these results are doubtful; see the notes after them.", "structure": {"cell": {"a": 7.34, "b": 4.629, "c": 9.663, "beta": 128.86}, "sites": [["Ti", "4e", 0.1049, 0.0247, 0.1867], ["V", "4e", 0.3663, 0.0047, 0.5799], ["O", "4e", 0.1174, 0.7148, 0.8574], ["O", "4e", 0.1279, 0.2199, 0.0196], ["O", "4e", 0.3734, 0.1877, 0.3962], ["O", "4e", 0.3794, 0.749, 0.7222]], "relaxed_in": "r²SCAN+U (U = 1.4 eV on Ti and 1 eV on V)", "before_relaxation": {"source": "a calculated one from the Alexandria database", "space_group": "P2_1/c", "cell": {"a": 7.457, "b": 4.711, "c": 9.765, "beta": 129.01}, "sites": [["Ti", "4e", 0.1008, 0.0293, 0.1844], ["V", "4e", 0.3684, 0.0078, 0.5806], ["O", "4e", 0.1151, 0.7121, 0.8557], ["O", "4e", 0.1274, 0.2165, 0.0196], ["O", "4e", 0.3715, 0.1861, 0.3944], ["O", "4e", 0.3785, 0.7495, 0.7229]]}}, "values": {"formation_energy_eV_per_atom": -2.829, "energy_above_hull_meV_per_atom": 55, "band_gap_eV": 0.84, "gap_is_direct": false, "least_direct_gap_eV": 0.87, "density_g_per_cm3": 4.23, "volume_Å3_per_atom": 10.65, "magnetic_order": "ferromagnetic", "kind_of_order_is_decided_in_this_method": true, "net_moment_μB_per_formula_unit": 1.0, "dimensions_of_bonding": 3, "is_polar": false, "nearest_neighbours_Å": {"V–O": 1.77, "Ti–O": 1.85}, "neighbours": {"Ti": "6 O (5 at 1.85 to 1.97 and 1 at 2.22 Å) [TiO₆ octahedron, uneven bonds, angles 80 to 99°]", "V": "6 O at 1.77 to 2.02 Å [VO₆ octahedron, uneven bonds, angles 75 to 106°]", "O1": "2 Ti at 1.85 and 1.94 Å and 1 V at 2.02 Å", "O2": "1 V at 1.94 Å and 2 Ti at 1.95 and 1.97 Å", "O3": "1 Ti at 1.88 Å and 2 V at 1.99 and 2.00 Å", "O4": "2 V at 1.77 and 1.99 Å (134° apart) and 1 Ti at 2.22 Å"}, "shortest_distances_of_other_pairs_Å": {"Ti–Ti": 2.91, "Ti–V": 3.0, "V–V": 3.17}, "lowest_mixture_of_other_formulas": [{"formula": "TiO2", "space_group": "I4_1/amd", "share_of_atoms": 0.5, "formation_energy_eV_per_atom": -3.301, "structure_is_from": "the Materials Project"}, {"formula": "VO2", "space_group": "P2_1/c", "share_of_atoms": 0.5, "formation_energy_eV_per_atom": -2.465, "structure_is_from": "our own calculations"}], "energy_above_that_mixture_meV_per_atom": 55}, "notes_on_the_results": {"notes": ["Through its 6 O, Ti shares edges with 1 Ti and 2 V, and corners with 2 Ti (Ti–O–Ti 128°) and 4 V. Through its 6 O, V shares edges with 2 Ti and 1 V, and corners with 4 Ti and 2 V (V–O–V 134°).", "Another structure of this formula, one from Alexandria in space group C2/m, lies 49 meV per atom below the crystal. That structure has a formation energy of −2.878 eV per atom and 11.7 Å³ per atom, and is listed with 12 atoms in its primitive cell. On its own mesh of k-points, that structure's gap is 1.2 eV in r²SCAN+U (a full calculation may find another magnetic order, and a gap that differs by about 1 eV).", "The TiO₂ in the mixture lies 8 meV per atom below its usual form, which is in space group P4_2/mnm (COD 9001681).", "The relaxed crystal is itself among the listed phases, one from the Materials Project, and the Materials Project or the COD lists a sample in its space group.", "Occupations of the d shells' natural orbitals, out of 1 for each spin, with U = 1.4 eV on Ti and 1 eV on V: Ti, majority 0.31, 0.28, 0.19, 0.18, 0.14 and minority 0.30, 0.28, 0.17 × 2, 0.14; V, majority 0.96, 0.36, 0.28, 0.26, 0.22 and minority 0.31, 0.27, 0.19, 0.16, 0.10.", "The electrons with a U may settle in several states, and this is the lowest that a search found in this cell.", "The band gap is indirect, from the zone-boundary point k = (0.5, 0, 0) to Γ. Both edges of the gap belong to the majority spin. The least direct gap within one spin lies at the zone-boundary point k = (0.5, 0, 0). Here k is in the reciprocal axes of the conventional cell."]}, "run_times": {"relaxation_and_ground_state": ["The learned potential PET-OMat, first guess at the structure, which DFT may not use (24 atoms): 13 s on 4 vCPUs (AMD EPYC).", "r²SCAN+U single point, 5 runs (24 atoms): from 17 s (24 k-points, spin-polarised, light settings) to 40 s (36 k-points, spin-polarised) on 4 vCPUs (Intel Xeon), summing to 2.2 min.", "r²SCAN+U single point, 23 runs (spin-polarised): from 10 s (24 atoms, 60 k-points, light settings) to 68 s (48 atoms, 80 k-points) on 16 vCPUs (Intel Xeon), summing to 12 min.", "r²SCAN+U search for the lowest filling of the orbitals, 2 runs (24 atoms, 12 k-points, spin-polarised, light settings): 26 to 61 s each on 4 vCPUs (Intel Xeon).", "r²SCAN+U relaxation (24 atoms, 72 k-points, spin-polarised, 7 steps): 54 s on 16 vCPUs (Intel Xeon).", "r²SCAN+U single point with band energies, 2 runs (24 atoms, 160 k-points, spin-polarised): 49 s (bands at 155 k-points) and 53 s (bands at 33 k-points) on 16 vCPUs (Intel Xeon).", "Together these used 4.1 vCPU-hours."]}}